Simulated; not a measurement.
{"material": "amorphous Hf₀.₈Er₀.₂O₁.₉ on InP", "family": "amorphous insulators on silicon, germanium and other cubic channels", "design": {"channel": "InP", "host": "Hf", "guest": "Er", "share": 0.2, "nitrogen": 0}, "what": "one periodic stack of amorphous Hf₀.₈Er₀.₂O₁.₉ and InP(001), with two interfaces", "formula": "Er10Hf40In48O107P40", "method": "A stack is periodic, with two abrupt interfaces on InP(001), and has no native oxide, interlayer, hydrogen or fixed charge. Both of the channel's faces end in In. The insulator has just enough extra anions to take the electrons of the faces' cut bonds. The insulator was melted and quenched between the faces by the learned potential PET-MAD, with every mass set to 25 u, under restraints that keep the channel whole, its back bonds free of anions, the anions apart and the film unpolarised. Then r²SCAN relaxed it for up to about eight steps at one k-point, with the channel's inner planes held, and lined up the two sides by the potentials at their atoms. The insulator's edges are medians over 6 cells of the glass alone, which PET-MAD quenched and r²SCAN relaxed. They are from PBE0 with 1/ε∞ of exact exchange, in one snapshot of PET-MAD's zero-point and 300 K vibrations. The channel's edges are HSE06's at r²SCAN's lattice, with the valence edge raised as spin–orbit coupling raises r²SCAN's. The code is our DFT code, but for the channel's lattice and spin–orbit shift and the glass's ε∞, which are VASP's.", "check_against_measurements": {"summary": "This method failed its check, against internal photoemission from one group on 12 channels and photoemission from seven groups on silicon. Between channels, a change in the insulator's conduction edge over the channel's valence edge was 0.68 eV off (root mean square), where 0.5 was allowed and predicting no change gives 0.70. A change of insulator was 0.69 eV off for electrons, against 0.64, and 0.87 for holes, against 0.92. Without silica, both were about twice as far off as predicting no change. Against internal photoemission, the conduction edges of insulators other than silica lay 0.5 eV too low on silicon, on average, and 0.5 eV too high on germanium. Barriers for holes were 0.7 eV too high on average, and Al₂O₃'s and HfO₂'s on silicon 0.9 to 2.3 eV too high. Nine of the alloy channels weren't compared, SiGe among them. The channel's gap, which the barrier for electrons subtracts, is unchecked, as are the density, the permittivity and the bonds.", "properties": {}}, "known_limit": "Where our DFT code holds a lanthanide's 4f shell in the core, it uses pslibrary's PAW files with an added f projector. That projector was set by agreement with VASP, so a repeat in VASP isn't wholly independent.", "caveats": ["The potential feels no long-range field, and it sets where the ions near the interface end up, and so the interface's dipole. Melting eight pairs again in r²SCAN moved their mean barriers by up to 0.7 eV, and the standard errors leave that out.", "A stack has a gap if r²SCAN gives it over 0.3 eV at its one k-point. The others are averaged in, and the mean is unsound if they are the majority.", "The learned potential treated Er as Y. DFT has Er with its 4f shell in the core, so the edges leave out any 4f levels.", "By our own rule, a cell is partly crystallised if its cations' strongest Bragg peak is over half a perfect crystal's. Glassy ones have 0.15 to 0.4 of it, and some lie between.", "The hybrid's gaps of these glasses can miss those of real films by about 2 eV either way. Silica's is 9.9 eV against a measured 8.9 (Afanas'ev and Stesmans, 2000)."], "this_stack": {"electron_barrier_ev": 2.778, "hole_barrier_ev": 2.13, "r2scan_gap_at_one_k_point_ev": 1.613}, "mean_of_all_stacks": {"electron_barrier_ev": 2.725, "hole_barrier_ev": 2.181, "percent_with_a_gap": 100.0}, "partly_crystallised": false, "strongest_bragg_peak_of_the_cations": 0.37, "mean_atom_of_the_channel_faces": {"bonds_to_insulator_anions": 2.25, "bonds_to_insulator_cations": 0.25, "bonds_along_the_face": 0.0, "share_with_under_four_bonds": 0.0}, "largest_force_left_ev_angstrom": 0.061, "quench_ps": 13.8, "structure_from_learned_potential": {"lattice_angstrom": [[11.81, 0.0, 0.0], [0.0, 11.81, 0.0], [0.0, 0.0, 32.197]], "sites_fractional": [["In", 0.0055, 0.9764, 0.4675], ["In", 0.2673, 0.2857, 0.4642], ["In", 0.9732, 0.4684, 0.4529], ["In", 0.2798, 0.7603, 0.4732], ["In", 0.4908, 0.0026, 0.4482], ["In", 0.7537, 0.2445, 0.4563], ["In", 0.4914, 0.4931, 0.459], ["In", 0.7105, 0.71, 0.4571], ["P", 0.125, 0.3658, 0.4118], ["P", 0.3653, 0.1396, 0.4133], ["P", 0.1355, 0.8659, 0.419], ["P", 0.3678, 0.6247, 0.4158], ["P", 0.62, 0.3657, 0.4132], ["P", 0.8836, 0.1113, 0.4172], ["P", 0.6208, 0.8643, 0.4104], ["P", 0.8681, 0.6216, 0.4138], ["In", 0.9968, 0.2414, 0.3673], ["In", 0.245, 0.9983, 0.369], ["In", 0.0023, 0.7518, 0.3696], ["In", 0.2469, 0.4997, 0.3676], ["In", 0.498, 0.2482, 0.3655], ["In", 0.7517, 0.9963, 0.3683], ["In", 0.4914, 0.7427, 0.3661], ["In", 0.7451, 0.4949, 0.3669], ["P", 0.125, 0.125, 0.3209], ["P", 0.375, 0.375, 0.3209], ["P", 0.125, 0.625, 0.3209], ["P", 0.375, 0.875, 0.3209], ["P", 0.625, 0.125, 0.3209], ["P", 0.875, 0.375, 0.3209], ["P", 0.625, 0.625, 0.3209], ["P", 0.875, 0.875, 0.3209], ["In", 0.0, 0.0, 0.2751], ["In", 0.25, 0.25, 0.2751], ["In", 0.0, 0.5, 0.2751], ["In", 0.25, 0.75, 0.2751], ["In", 0.5, 0.0, 0.2751], ["In", 0.75, 0.25, 0.2751], ["In", 0.5, 0.5, 0.2751], ["In", 0.75, 0.75, 0.2751], ["P", 0.125, 0.375, 0.2292], ["P", 0.375, 0.125, 0.2292], ["P", 0.125, 0.875, 0.2292], ["P", 0.375, 0.625, 0.2292], ["P", 0.625, 0.375, 0.2292], ["P", 0.875, 0.125, 0.2292], ["P", 0.625, 0.875, 0.2292], ["P", 0.875, 0.625, 0.2292], ["In", 0.0, 0.25, 0.1834], ["In", 0.25, 0.0, 0.1834], ["In", 0.0, 0.75, 0.1834], ["In", 0.25, 0.5, 0.1834], ["In", 0.5, 0.25, 0.1834], ["In", 0.75, 0.0, 0.1834], ["In", 0.5, 0.75, 0.1834], ["In", 0.75, 0.5, 0.1834], ["P", 0.125, 0.125, 0.1376], ["P", 0.375, 0.375, 0.1376], ["P", 0.125, 0.625, 0.1376], ["P", 0.375, 0.875, 0.1376], ["P", 0.625, 0.125, 0.1376], ["P", 0.875, 0.375, 0.1376], ["P", 0.625, 0.625, 0.1376], ["P", 0.875, 0.875, 0.1376], ["In", 0.0029, 0.0026, 0.0881], ["In", 0.2577, 0.2371, 0.0923], ["In", 0.9955, 0.5051, 0.0933], ["In", 0.2511, 0.7524, 0.0929], ["In", 0.4979, 0.002, 0.0896], ["In", 0.7516, 0.2522, 0.0899], ["In", 0.5038, 0.504, 0.0928], ["In", 0.7403, 0.7634, 0.0899], ["P", 0.1332, 0.3748, 0.0551], ["P", 0.3694, 0.1168, 0.0374], ["P", 0.1389, 0.8772, 0.044], ["P", 0.401, 0.6539, 0.049], ["P", 0.6274, 0.385, 0.0465], ["P", 0.8905, 0.1419, 0.0382], ["P", 0.6256, 0.8959, 0.0396], ["P", 0.8803, 0.6431, 0.0492], ["In", 0.0133, 0.2924, 0.9979], ["In", 0.2793, 0.9545, 0.988], ["In", 0.0168, 0.7512, 0.9989], ["In", 0.2671, 0.5121, 0.0225], ["In", 0.4833, 0.2712, 0.0024], ["In", 0.7311, 0.054, 0.9957], ["In", 0.5088, 0.764, 0.9873], ["In", 0.7775, 0.5062, 0.0054], ["O", 0.0066, 0.49, 0.8848], ["Hf", 0.6373, 0.8042, 0.6273], ["O", 0.1305, 0.7409, 0.7154], ["O", 0.7275, 0.2307, 0.8895], ["Hf", 0.1239, 0.7366, 0.7768], ["Er", 0.6899, 0.2654, 0.6694], ["O", 0.5861, 0.4086, 0.7154], ["O", 0.1996, 0.0097, 0.5952], ["O", 0.7066, 0.4838, 0.9486], ["O", 0.0401, 0.5804, 0.7663], ["O", 0.5011, 0.8993, 0.6539], ["Hf", 0.6171, 0.6241, 0.9102], ["O", 0.7104, 0.9332, 0.5772], ["O", 0.3012, 0.8215, 0.5766], ["O", 0.761, 0.9235, 0.8591], ["Hf", 0.13, 0.868, 0.5669], ["O", 0.6668, 0.7375, 0.9568], ["Er", 0.4004, 0.1765, 0.875], ["Hf", 0.8296, 0.0274, 0.6142], ["Hf", 0.2609, 0.6159, 0.8528], ["O", 0.2365, 0.2202, 0.5215], ["Er", 0.8442, 0.1773, 0.7814], ["O", 0.0619, 0.2883, 0.842], ["O", 0.4851, 0.2912, 0.9351], ["Hf", 0.9944, 0.4881, 0.714], ["O", 0.8495, 0.7817, 0.7158], ["Hf", 0.6543, 0.3273, 0.9301], ["O", 0.4365, 0.0864, 0.7574], ["O", 0.1118, 0.3463, 0.9441], ["O", 0.2285, 0.2456, 0.6006], ["Hf", 0.4035, 0.4632, 0.9259], ["Hf", 0.1591, 0.9103, 0.7027], ["O", 0.2673, 0.6556, 0.792], ["O", 0.7889, 0.4624, 0.5648], ["O", 0.3468, 0.6507, 0.6369], ["O", 0.3766, 0.0876, 0.6542], ["Hf", 0.789, 0.8331, 0.9248], ["Hf", 0.8543, 0.4721, 0.6246], ["O", 0.9808, 0.1655, 0.7308], ["O", 0.1798, 0.4731, 0.832], ["O", 0.13, 0.5993, 0.9961], ["O", 0.6791, 0.0856, 0.8156], ["O", 0.707, 0.1453, 0.6049], ["O", 0.8893, 0.8427, 0.971], ["Hf", 0.2969, 0.2396, 0.6579], ["O", 0.9922, 0.2321, 0.5414], ["O", 0.949, 0.5874, 0.665], ["O", 0.9338, 0.8962, 0.5864], ["O", 0.888, 0.5794, 0.82], ["Hf", 0.6826, 0.0724, 0.8782], ["O", 0.6894, 0.4468, 0.6422], ["Hf", 0.3437, 0.9723, 0.7864], ["O", 0.7633, 0.6987, 0.6074], ["O", 0.5231, 0.0375, 0.892], ["O", 0.6318, 0.5669, 0.4867], ["O", 0.5859, 0.0036, 0.5032], ["O", 0.392, 0.5982, 0.7135], ["O", 0.3836, 0.3935, 0.494], ["Hf", 0.3721, 0.6499, 0.5737], ["Hf", 0.8474, 0.3079, 0.5455], ["O", 0.9829, 0.1109, 0.6145], ["O", 0.7274, 0.2029, 0.5213], ["Hf", 0.0084, 0.4394, 0.8117], ["O", 0.6349, 0.4629, 0.805], ["Hf", 0.4947, 0.0189, 0.7016], ["Hf", 0.8259, 0.8263, 0.5421], ["O", 0.6586, 0.2123, 0.9776], ["Hf", 0.8373, 0.9518, 0.7116], ["O", 0.0773, 0.5032, 0.5002], ["O", 0.4185, 0.5679, 0.8636], ["O", 0.9334, 0.4445, 0.9793], ["O", 0.938, 0.8262, 0.8844], ["O", 0.1247, 0.256, 0.6751], ["O", 0.1926, 0.8959, 0.7686], ["O", 0.3459, 0.3594, 0.8773], ["O", 0.0104, 0.5131, 0.5944], ["O", 0.497, 0.2564, 0.8266], ["O", 0.0869, 0.372, 0.7586], ["Hf", 0.9654, 0.2154, 0.6638], ["Er", 0.9223, 0.7651, 0.6454], ["Hf", 0.6048, 0.1065, 0.5551], ["O", 0.8599, 0.3646, 0.4854], ["Hf", 0.5108, 0.8548, 0.529], ["O", 0.2316, 0.5202, 0.914], ["O", 0.4068, 0.879, 0.7321], ["O", 0.4024, 0.4231, 0.7817], ["O", 0.9465, 0.0964, 0.8335], ["Er", 0.652, 0.5879, 0.554], ["O", 0.4899, 0.902, 0.8154], ["O", 0.4168, 0.7018, 0.5156], ["O", 0.1004, 0.6979, 0.8482], ["O", 0.9092, 0.6822, 0.5366], ["O", 0.5458, 0.1772, 0.6927], ["O", 0.3261, 0.0095, 0.849], ["O", 0.1611, 0.9247, 0.9427], ["Hf", 0.4342, 0.8824, 0.8823], ["Hf", 0.1204, 0.1171, 0.8433], ["O", 0.8676, 0.3608, 0.7908], ["O", 0.2781, 0.8601, 0.6624], ["O", 0.7368, 0.997, 0.9344], ["O", 0.0889, 0.0007, 0.5254], ["O", 0.1514, 0.4938, 0.6922], ["O", 0.5688, 0.4516, 0.8935], ["O", 0.0831, 0.743, 0.6078], ["O", 0.2293, 0.5602, 0.5711], ["Hf", 0.1487, 0.2101, 0.7386], ["O", 0.5532, 0.7681, 0.8855], ["Hf", 0.4078, 0.7471, 0.6868], ["O", 0.4109, 0.8806, 0.9515], ["O", 0.6698, 0.7694, 0.5182], ["O", 0.8778, 0.3063, 0.6136], ["Hf", 0.1222, 0.8296, 0.8963], ["O", 0.1472, 0.7529, 0.5202], ["O", 0.2117, 0.1872, 0.8883], ["O", 0.2871, 0.7816, 0.8801], ["O", 0.09, 0.9473, 0.8521], ["O", 0.7833, 0.6692, 0.8955], ["O", 0.207, 0.0685, 0.7109], ["O", 0.7736, 0.8998, 0.6536], ["O", 0.648, 0.9635, 0.7292], ["O", 0.965, 0.7968, 0.7942], ["O", 0.48, 0.9791, 0.5727], ["O", 0.3903, 0.8974, 0.4854], ["Er", 0.267, 0.4958, 0.7478], ["Hf", 0.3539, 0.9539, 0.6144], ["Hf", 0.7221, 0.4209, 0.7565], ["Hf", 0.1265, 0.1502, 0.5608], ["O", 0.3048, 0.2909, 0.7216], ["O", 0.8668, 0.8955, 0.4906], ["Hf", 0.0667, 0.5172, 0.947], ["O", 0.3959, 0.3641, 0.6396], ["O", 0.4858, 0.5188, 0.5773], ["O", 0.838, 0.977, 0.7737], ["Hf", 0.1726, 0.3582, 0.8835], ["Er", 0.5114, 0.5036, 0.6613], ["O", 0.495, 0.2226, 0.561], ["Hf", 0.0601, 0.6053, 0.5446], ["Hf", 0.4907, 0.4263, 0.8328], ["O", 0.8936, 0.3681, 0.6862], ["O", 0.4802, 0.6063, 0.9488], ["Hf", 0.9404, 0.6461, 0.8723], ["O", 0.566, 0.6934, 0.6675], ["O", 0.8226, 0.5464, 0.7366], ["O", 0.0409, 0.6852, 0.9294], ["Hf", 0.6485, 0.9287, 0.7913], ["O", 0.7151, 0.7733, 0.7924], ["O", 0.2076, 0.1316, 0.7921], ["O", 0.5341, 0.7485, 0.5821], ["Er", 0.1575, 0.588, 0.6356], ["Hf", 0.8423, 0.6915, 0.7691], ["O", 0.9954, 0.9281, 0.6846], ["Er", 0.4827, 0.2694, 0.7513], ["O", 0.3633, 0.409, 0.9837], ["Hf", 0.918, 0.9288, 0.8312], ["Er", 0.3656, 0.3436, 0.5631], ["O", 0.8237, 0.1074, 0.6747], ["O", 0.7163, 0.2543, 0.7425]]}, "structure_after_r2scan": {"lattice_angstrom": [[11.81, 0.0, 0.0], [0.0, 11.81, 0.0], [0.0, 0.0, 32.197]], "sites_fractional": [["In", 0.9989, 0.9776, 0.4673], ["In", 0.2655, 0.2842, 0.4638], ["In", 0.97, 0.4674, 0.4526], ["In", 0.271, 0.7606, 0.4735], ["In", 0.4892, 0.999, 0.4475], ["In", 0.7493, 0.2465, 0.4573], ["In", 0.485, 0.4953, 0.4603], ["In", 0.7079, 0.7069, 0.4579], ["P", 0.1227, 0.365, 0.4118], ["P", 0.3647, 0.1388, 0.4132], ["P", 0.1314, 0.8671, 0.419], ["P", 0.3634, 0.6257, 0.416], ["P", 0.6156, 0.3673, 0.414], ["P", 0.8795, 0.1135, 0.4176], ["P", 0.621, 0.8624, 0.4105], ["P", 0.8656, 0.6215, 0.4137], ["In", 0.9953, 0.2406, 0.3674], ["In", 0.244, 0.9972, 0.3693], ["In", 0.0011, 0.7508, 0.3698], ["In", 0.2461, 0.4988, 0.368], ["In", 0.4975, 0.2477, 0.3656], ["In", 0.7507, 0.9956, 0.3685], ["In", 0.4902, 0.7415, 0.3666], ["In", 0.7436, 0.4937, 0.3674], ["P", 0.125, 0.125, 0.3209], ["P", 0.375, 0.375, 0.3209], ["P", 0.125, 0.625, 0.3209], ["P", 0.375, 0.875, 0.3209], ["P", 0.625, 0.125, 0.3209], ["P", 0.875, 0.375, 0.3209], ["P", 0.625, 0.625, 0.3209], ["P", 0.875, 0.875, 0.3209], ["In", 0.0, 0.0, 0.2751], ["In", 0.25, 0.25, 0.2751], ["In", 0.0, 0.5, 0.2751], ["In", 0.25, 0.75, 0.2751], ["In", 0.5, 0.0, 0.2751], ["In", 0.75, 0.25, 0.2751], ["In", 0.5, 0.5, 0.2751], ["In", 0.75, 0.75, 0.2751], ["P", 0.125, 0.375, 0.2292], ["P", 0.375, 0.125, 0.2292], ["P", 0.125, 0.875, 0.2292], ["P", 0.375, 0.625, 0.2292], ["P", 0.625, 0.375, 0.2292], ["P", 0.875, 0.125, 0.2292], ["P", 0.625, 0.875, 0.2292], ["P", 0.875, 0.625, 0.2292], ["In", 0.0, 0.25, 0.1834], ["In", 0.25, 0.0, 0.1834], ["In", 0.0, 0.75, 0.1834], ["In", 0.25, 0.5, 0.1834], ["In", 0.5, 0.25, 0.1834], ["In", 0.75, 0.0, 0.1834], ["In", 0.5, 0.75, 0.1834], ["In", 0.75, 0.5, 0.1834], ["P", 0.125, 0.125, 0.1376], ["P", 0.375, 0.375, 0.1376], ["P", 0.125, 0.625, 0.1376], ["P", 0.375, 0.875, 0.1376], ["P", 0.625, 0.125, 0.1376], ["P", 0.875, 0.375, 0.1376], ["P", 0.625, 0.625, 0.1376], ["P", 0.875, 0.875, 0.1376], ["In", 0.002, 0.0023, 0.0881], ["In", 0.2577, 0.2366, 0.0919], ["In", 0.9943, 0.5054, 0.0929], ["In", 0.2502, 0.7527, 0.0925], ["In", 0.4979, 0.0007, 0.0886], ["In", 0.7512, 0.2507, 0.0898], ["In", 0.5036, 0.5031, 0.0926], ["In", 0.7406, 0.7624, 0.0891], ["P", 0.1301, 0.3725, 0.0549], ["P", 0.3649, 0.112, 0.0366], ["P", 0.1345, 0.874, 0.043], ["P", 0.3983, 0.6516, 0.0481], ["P", 0.6237, 0.3804, 0.0459], ["P", 0.8863, 0.1373, 0.0372], ["P", 0.6218, 0.8906, 0.0378], ["P", 0.8765, 0.6387, 0.0474], ["In", 0.0102, 0.2877, 0.9981], ["In", 0.2735, 0.9486, 0.9864], ["In", 0.0135, 0.7461, 0.9977], ["In", 0.2637, 0.509, 0.0219], ["In", 0.4806, 0.265, 0.0014], ["In", 0.726, 0.0476, 0.9938], ["In", 0.5012, 0.757, 0.9852], ["In", 0.7719, 0.4995, 0.004], ["O", 0.9971, 0.4818, 0.8849], ["Hf", 0.6273, 0.7965, 0.6278], ["O", 0.1335, 0.7275, 0.7146], ["O", 0.7171, 0.2235, 0.887], ["Hf", 0.1159, 0.7239, 0.7766], ["Er", 0.6806, 0.2553, 0.6698], ["O", 0.5769, 0.3949, 0.7156], ["O", 0.193, 0.0106, 0.5942], ["O", 0.6996, 0.4764, 0.9471], ["O", 0.0282, 0.5727, 0.7643], ["O", 0.4902, 0.8914, 0.6535], ["Hf", 0.6077, 0.6157, 0.908], ["O", 0.7028, 0.9307, 0.5761], ["O", 0.2934, 0.8212, 0.5753], ["O", 0.75, 0.9136, 0.8552], ["Hf", 0.1193, 0.8694, 0.5671], ["O", 0.6573, 0.7301, 0.9544], ["Er", 0.3913, 0.1665, 0.8743], ["Hf", 0.8192, 0.0226, 0.6135], ["Hf", 0.2521, 0.605, 0.852], ["O", 0.2358, 0.2171, 0.5207], ["Er", 0.8365, 0.1654, 0.7802], ["O", 0.0523, 0.2781, 0.8422], ["O", 0.4785, 0.2816, 0.9338], ["Hf", 0.9905, 0.4808, 0.7121], ["O", 0.8416, 0.7705, 0.7136], ["Hf", 0.6481, 0.3198, 0.9284], ["O", 0.4246, 0.0811, 0.7558], ["O", 0.1054, 0.3385, 0.9435], ["O", 0.2252, 0.2499, 0.5992], ["Hf", 0.3959, 0.4538, 0.9252], ["Hf", 0.1508, 0.8986, 0.7033], ["O", 0.2574, 0.6389, 0.7906], ["O", 0.7767, 0.4603, 0.5654], ["O", 0.3314, 0.6497, 0.6364], ["O", 0.3663, 0.0846, 0.6539], ["Hf", 0.781, 0.8245, 0.9233], ["Hf", 0.8448, 0.4669, 0.6247], ["O", 0.9738, 0.1582, 0.7306], ["O", 0.1693, 0.4619, 0.8321], ["O", 0.1284, 0.5957, 0.9938], ["O", 0.673, 0.0788, 0.8131], ["O", 0.6926, 0.1394, 0.6071], ["O", 0.8829, 0.832, 0.9686], ["Hf", 0.2932, 0.2386, 0.6562], ["O", 0.9921, 0.2387, 0.54], ["O", 0.9444, 0.5842, 0.6643], ["O", 0.9251, 0.8911, 0.5856], ["O", 0.881, 0.5683, 0.8189], ["Hf", 0.675, 0.0648, 0.8759], ["O", 0.682, 0.4367, 0.6439], ["Hf", 0.3299, 0.9679, 0.7846], ["O", 0.7541, 0.6914, 0.6078], ["O", 0.5155, 0.0305, 0.8891], ["O", 0.6278, 0.5649, 0.4874], ["O", 0.58, 0.0014, 0.5033], ["O", 0.3851, 0.5857, 0.7114], ["O", 0.3775, 0.3938, 0.4944], ["Hf", 0.3631, 0.6473, 0.5737], ["Hf", 0.8438, 0.3083, 0.5455], ["O", 0.9715, 0.107, 0.6125], ["O", 0.7255, 0.1998, 0.5223], ["Hf", 1.0, 0.4281, 0.8108], ["O", 0.6252, 0.4416, 0.8041], ["Hf", 0.485, 0.0118, 0.7018], ["Hf", 0.8173, 0.8254, 0.5409], ["O", 0.655, 0.2056, 0.9757], ["Hf", 0.8279, 0.9411, 0.7105], ["O", 0.0749, 0.5114, 0.4985], ["O", 0.4097, 0.5578, 0.8613], ["O", 0.9291, 0.439, 0.9792], ["O", 0.9282, 0.8165, 0.8826], ["O", 0.1202, 0.2357, 0.6737], ["O", 0.1808, 0.883, 0.7697], ["O", 0.3387, 0.3486, 0.8765], ["O", 0.9996, 0.5102, 0.5929], ["O", 0.4796, 0.2433, 0.824], ["O", 0.0812, 0.3652, 0.7573], ["Hf", 0.9575, 0.2071, 0.663], ["Er", 0.9116, 0.7587, 0.644], ["Hf", 0.5969, 0.1048, 0.5554], ["O", 0.8546, 0.3679, 0.4853], ["Hf", 0.5021, 0.8542, 0.529], ["O", 0.2245, 0.5104, 0.9128], ["O", 0.3929, 0.8714, 0.7311], ["O", 0.3934, 0.4157, 0.7799], ["O", 0.9374, 0.0865, 0.8319], ["Er", 0.643, 0.5862, 0.554], ["O", 0.4796, 0.8952, 0.8132], ["O", 0.4057, 0.6998, 0.5152], ["O", 0.0915, 0.6887, 0.8464], ["O", 0.896, 0.6791, 0.5343], ["O", 0.5383, 0.169, 0.6929], ["O", 0.3165, 0.0023, 0.8477], ["O", 0.1559, 0.9159, 0.9409], ["Hf", 0.4249, 0.8746, 0.8804], ["Hf", 0.1109, 0.1073, 0.8434], ["O", 0.8605, 0.3471, 0.7904], ["O", 0.2675, 0.8572, 0.6614], ["O", 0.732, 0.9899, 0.9317], ["O", 0.0804, 0.0026, 0.5252], ["O", 0.1459, 0.4831, 0.689], ["O", 0.5598, 0.4424, 0.892], ["O", 0.0715, 0.7389, 0.6068], ["O", 0.2184, 0.5614, 0.5708], ["Hf", 0.1412, 0.2002, 0.7378], ["O", 0.5433, 0.7598, 0.8829], ["Hf", 0.3961, 0.7381, 0.6862], ["O", 0.4041, 0.8751, 0.9488], ["O", 0.6609, 0.7674, 0.518], ["O", 0.8701, 0.302, 0.6119], ["Hf", 0.1139, 0.8199, 0.895], ["O", 0.1344, 0.7572, 0.5199], ["O", 0.205, 0.1771, 0.8877], ["O", 0.278, 0.772, 0.878], ["O", 0.0807, 0.9375, 0.8512], ["O", 0.7733, 0.6607, 0.8934], ["O", 0.2035, 0.0528, 0.7155], ["O", 0.764, 0.8918, 0.6524], ["O", 0.6379, 0.953, 0.7286], ["O", 0.9553, 0.7862, 0.7922], ["O", 0.4726, 0.9782, 0.5728], ["O", 0.386, 0.8954, 0.4837], ["Er", 0.2605, 0.4872, 0.7455], ["Hf", 0.3445, 0.9506, 0.6143], ["Hf", 0.7162, 0.4069, 0.7562], ["Hf", 0.1232, 0.1526, 0.5596], ["O", 0.2972, 0.285, 0.7203], ["O", 0.8599, 0.8947, 0.4895], ["Hf", 0.0612, 0.5106, 0.9463], ["O", 0.3954, 0.3616, 0.6383], ["O", 0.4771, 0.5163, 0.5749], ["O", 0.8317, 0.9679, 0.7719], ["Hf", 0.1646, 0.3471, 0.8832], ["Er", 0.5086, 0.4941, 0.6636], ["O", 0.4889, 0.2232, 0.5585], ["Hf", 0.0494, 0.6073, 0.5444], ["Hf", 0.4785, 0.4132, 0.8317], ["O", 0.8934, 0.3619, 0.6838], ["O", 0.4712, 0.599, 0.9466], ["Hf", 0.9308, 0.6361, 0.8713], ["O", 0.5547, 0.6837, 0.6664], ["O", 0.8127, 0.534, 0.7353], ["O", 0.0348, 0.6776, 0.9277], ["Hf", 0.6399, 0.918, 0.7912], ["O", 0.7052, 0.7613, 0.7889], ["O", 0.1974, 0.1245, 0.7924], ["O", 0.5269, 0.7446, 0.5813], ["Er", 0.1462, 0.5859, 0.6344], ["Hf", 0.8338, 0.6803, 0.7669], ["O", 0.9876, 0.9168, 0.684], ["Er", 0.4688, 0.2621, 0.7505], ["O", 0.3586, 0.4034, 0.9831], ["Hf", 0.9102, 0.9186, 0.8294], ["Er", 0.3626, 0.3447, 0.5627], ["O", 0.8178, 0.0982, 0.6739], ["O", 0.7191, 0.2437, 0.7384]]}, "definitions": "The barrier for holes is the channel's valence edge less the insulator's, and that for electrons is the insulator's conduction edge less the channel's. By our own rule, the glass's valence edge passes over one filled level for every 20 anions, which in oxides usually puts it 0.2 to 0.7 eV under the highest, and with nitrogen can put it further. Its conduction edge passes over up to as many empty levels that are spread over fewer than ten atoms.", "run_times": ["r²SCAN and HSE06 on the channel's crystal in our DFT code (8 atoms): 28 s on 16 vCPUs (AMD EPYC).", "melt, quench and vibrations of the glass with PET-MAD, 6 runs (87 atoms): 873 to 2,507 s each on 4 vCPUs (AMD EPYC, Intel Xeon).", "r²SCAN relaxation of the glass in our DFT code, 6 runs (87 atoms): 126 to 917 s each on 16 vCPUs (AMD EPYC, Intel Xeon).", "levels of the glass in our DFT code, once with HSE06 and twice with dielectric-dependent PBE0, 6 runs (87 atoms): 383 to 683 s each on 16 vCPUs (Intel Xeon).", "melt and quench of the insulator on the channel with PET-MAD, 10 runs (245 atoms): 851 to 1,421 s each on 16 vCPUs (AMD EPYC).", "r²SCAN relaxation of the stack in our DFT code, 10 runs (245 atoms): 299 to 832 s each on 16 vCPUs (AMD EPYC, Intel Xeon)."]}